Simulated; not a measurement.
{"formula": "CaCl2", "space_group": "Pnnm", "property": "relaxed structure and ground state", "method": {"name": "r²SCAN0", "program": "dft", "in_general": "The crystal is relaxed with density functional theory in a plane-wave PAW code, using r²SCAN0, a hybrid of r²SCAN with a quarter of exact exchange, with spin. DFT starts from a learned potential's guess (PET-MAD or PET-OMat) where that lies near the starting structure, and from the starting structure too where the guess goes far. A few collinear magnetic orders are tried wherever a moment survives, and the relaxation keeps the starting symmetry unless such an order lowers it. All this is at 0 K, for perfectly ordered crystals, without zero-point energy, spin–orbit coupling, a Hubbard U or long-range dispersion forces. Here r²SCAN relaxes each crystal first and searches its magnetic orders. r²SCAN0 then relaxes it again on a coarser k-mesh, and its energy is corrected to the usual mesh by the change that r²SCAN shows between the two. In HSE06, where we tested it, that leaves an error of about 2 meV per atom in an insulator, and up to 20 in a metal. Where both functionals give a crystal no moments and a gap of over 0.15 eV, and r²SCAN shows that the coarser mesh displaces its structure, that is corrected in the same way."}, "structure": {"cell": {"a": 6.249, "b": 6.491, "c": 4.155}, "sites": [["Ca", "2a", 0, 0, 0], ["Cl", "4g", 0.2727, 0.332, 0]], "relaxed_in": "r²SCAN0", "starting_structure": "a measured one from the Crystallography Open Database", "before_relaxation": {"space_group": "Pnnm", "cell": {"a": 6.24, "b": 6.43, "c": 4.2}, "sites": [["Ca", "2a", 0, 0, 0], ["Cl", "4g", 0.275, 0.325, 0]]}}, "values": {"volume_Å3_per_atom": 28.09, "density_g_per_cm3": 2.19, "formation_energy_eV_per_atom": -2.787, "band_gap_eV": 8.14, "least_direct_gap_eV": 8.14, "magnetic_order": "none"}, "measured": ["Measured at an unlisted temperature: a = 6.240 Å, b = 6.430 Å and c = 4.200 Å (Zeitschrift für Kristallographie 90, 374, 1935; COD 1011280). Cells that old were often given in kX units, and so may be 0.2% too short. The relaxed volume is the same. In the measured cell, the relaxed fractional coordinates put every atom within 0.05 Å of its measured place."], "notes_on_the_results": {"notes": ["Relaxed CaCl₂: space group Pnnm, 6 atoms in the primitive cell, 28.09 Å³ per atom, 2.19 g/cm³", "Neighbours: Ca has 6 Cl (4 at 2.74 and 2 at 2.75 Å) [CaCl₆ octahedron, angles 82 to 98°]. Cl has 3 Ca (2 at 2.74 and 1 at 2.75 Å).", "Formation energy: −2.787 eV per atom, from fcc Ca (space group Fm-3m) and Cl₂ molecules.", "Magnetism: no moments.", "r²SCAN had relaxed the crystal to 28.09 Å³ per atom.", "Band gap (r²SCAN0): 8.14 eV, direct, at Γ. On this structure r²SCAN's gap is 6.02 eV, and direct."]}, "run_times": {"this_calculation": ["r²SCAN single point, 3 runs (6 atoms): from 3 s (16 k-points) to 7 s (224 k-points) on 4 vCPUs, summing to 15 s.", "r²SCAN relaxation (6 atoms, 54 k-points, 5 steps): 7 s on 4 vCPUs (Intel Xeon).", "r²SCAN0 relaxation (6 atoms, 16 k-points, 2 steps): 8 s on 16 vCPUs (AMD EPYC).", "r²SCAN single point with band energies, 2 runs (6 atoms, 54 k-points): 4 s (bands at 4 k-points) and 6 s (bands at 87 k-points) on 4 vCPUs.", "r²SCAN0 single point with band energies (6 atoms, 45 k-points, bands at 3 k-points): 19 s on 16 vCPUs (Intel Xeon).", "Together these used 9.3 vCPU-minutes."]}}